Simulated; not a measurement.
{"property": "cleavage", "host": "RhAl", "host_structure": "B2", "plane": "(1 1 1)", "series": ["The cleavage of B2 RhAl", "The cleavage of B2 crystals on (1 1 1)"], "definition": "The work of separation is the energy to part the crystal at a cut, per unit area, and so is the sum of the two new faces' energies. The rigid one moves the two sides apart with no atom relaxed, and the traction is its slope with the opening. The cut is the one with the lowest relaxed work that was found in the plane's own cell, and the lowest work also counts any wider cell that was searched. Griffith's toughness is the stress intensity at which a sharp mode-I crack on this plane releases the lowest work, by anisotropic elasticity in plane strain. It is given as a range over the directions of the crack's front. It leaves out lattice trapping and plastic flow, so a ductile metal's real toughness is far higher. The z axis is the plane's normal, so a slab's upper face is (1 1 1).", "method": "r²SCAN in VASP 6.6.1 (a patched build), on 18 atoms that are 15.5 Å thick, in a cell of 4.21 × 4.21 Å at 60°, with about 12.5 Å of vacuum once they're apart. The learned potential PET-MAD ranked 2 cuts of the plane's own cell, and searched the lowest for other forms, in 60 relaxations from shakes and bursts of heat. It searched 1 doubled cell likewise, for reconstructions and stepped cuts, in 346 more. r²SCAN then relaxed the starts that are listed, and every value and structure here is DFT's. No atom was added or removed, and a reconstruction of a longer period would be missed. Proposed forms in which a layer peels off were left out, since in a metastable crystal they begin another phase. So were clean faces on which the search's heat or hard shakes had put an atom on another element's site, or sunk one metal below another, which takes diffusion. The slab's middle, with 4 of its atoms, was held as in the crystal. The rest was relaxed on 48 k-points, and the energy is on 121 k-points, with Methfessel–Paxton smearing of 0.2 eV and, where its faces differ, a dipole correction. A relaxation had that only if the slab has a gap and its two vacuum levels differ by over 1 eV. The closed cell has the same points in the plane, and its cut was opened by lengthening its third vector, with fewer points along that as it opens, which can move the curve's tail by up to 3% of the work. All values are from plane waves to 600 eV and the PAW datasets Rh_sv_GW and Al. Stresses were corrected for the basis's Pulay stress. Moments, parallel on each face, were tried on any d elements among the atoms that lose bonds. A magnetic state is given if it's over 4 meV lower, so where moments are just setting in, a traction can be too high by a few per cent of the peak. PBEsol, RPBE and r²SCAN+rVV10 repeated the key energies, and the traction at r²SCAN's peak, as single points on its structures, strained to their own lattices, but for r²SCAN+rVV10, which is on r²SCAN's. The other functionals had the starting moments of r²SCAN's magnetic states, and tried no others. Bader's charges are from critic2. Neighbours are listed out to 3.14 Å, or to 1.22 times the nearest one's distance if that is more, and gaps are those on the k-mesh. There is no spin–orbit coupling, zero-point motion or temperature.", "known_errors": "The main method missed its check against published measurements, most of them taken from abstracts or at second hand: Griffith's toughness was off by 64% (1.3 MPa√m) at the median of 12 measured planes of metallic crystals, and too low in 9, as plastic flow adds to the real one, and the order was right in 60% of the pairs whose measurements differ by over 30%. The plane of lowest toughness was one that is seen to cleave most readily in 36 of 47 crystals. In a sample of planes, a finer k-mesh or a thicker slab moved the work by under 1%, but by 3% where a face reconstructs deeply. Single points in a second code, our DFT code, on the same structures gave most works within 2%, and all within about 4%. With dispersion a slab still attracts its images: twice the vacuum raised such functionals' works by up to 0.013 J/m², which is 3% of a layered crystal's. A harder search of the wider cells was then added wherever a wider form competes, except in metallic elements, but such a plane may have a still lower one. The traction is that of the cut of the lowest rigid work, and on the learned potential another cut's peak is over 10% lower in 4% of planes.", "rigid_work_of_separation_J_per_m2": {"r2SCAN": 5.25, "PBEsol": 5.4, "RPBE": 4.34, "r2SCAN+rVV10": 5.83}, "relaxed_work_of_separation_J_per_m2": {"r2SCAN": 4.9, "PBEsol": 5.05, "RPBE": 4.04, "r2SCAN+rVV10": 5.47}, "relaxed_work_of_separation_in_a_wider_cell_J_per_m2": {"r2SCAN": 4.82, "PBEsol": 4.95, "RPBE": 3.94, "r2SCAN+rVV10": 5.4}, "agreement_on_the_lowest_work": "The methods span 1.46 J/m², or 31% of their mean size.", "peak_traction_GPa": {"r2SCAN": 30.7, "PBEsol": 30.4, "RPBE": 25.6, "r2SCAN+rVV10": 32.1}, "agreement_on_the_traction": "The methods span 6.5 GPa, or 22% of their mean size.", "opening_at_the_peak_r2SCAN_ang": 0.6, "Griffith_toughness_r2SCAN_MPa_sqrt_m": [1.25, 1.25], "stiffness_along_the_normal_r2SCAN_GPa": 379, "cut": {"bonds_broken_in_the_cell": "6 Rh–Al of 2.58 Å, 3 Rh–Rh of 2.98 Å, 3 Al–Al of 2.98 Å", "outermost_atoms": "1 Al on the upper face and 1 Rh on the lower", "gap_between_its_atomic_planes_ang": 0.86, "bonds_broken_per_nm2": 78.2, "rigid_work_per_broken_bond_r2SCAN_eV": 0.42}, "perfect_crystal_r2SCAN": {"space_group": "Pm-3m (221)", "conventional_cell_to_which_the_indices_refer": {"a_ang": 2.976}, "atoms": [{"element": "Rh", "neighbours_ang": "8 Al at 2.578, 6 Rh at 2.976", "bader_charge_e": -2.08}, {"element": "Al", "neighbours_ang": "8 Rh at 2.578, 6 Al at 2.976", "bader_charge_e": 2.08}]}, "rigid_opening_r2SCAN": {"columns": ["opening_ang", "energy_J_per_m2", "traction_GPa"], "rows": ["0 | 0.0 | -0.1", "0.15 | 0.136 | 16.6", "0.3 | 0.462 | 25.5", "0.45 | 0.881 | 29.5", "0.6 | 1.335 | 30.7", "0.8 | 1.942 | 29.7", "1.05 | 2.646 | 26.3", "1.4 | 3.473 | 20.3", "1.9 | 4.292 | 12.4", "2.6 | 4.863 | 5.08", "3.6 | 5.155 | 1.44", "apart | 5.254 | –"]}, "starts_on_the_coarser_mesh_r2SCAN": [{"start": "the rigid cut", "work_J_per_m2": 4.9, "ended": "as the one given"}, {"start": "a shake of the best", "work_J_per_m2": 4.9}, {"start": "the potential's lowest", "cells": 2, "cut": "another, which is stepped", "work_J_per_m2": 4.82, "ended": "as the one given"}], "relaxed_slab_r2SCAN": {"work_function_eV": {"upper_face": 4.67, "lower_face": 4.62}, "outermost_atoms_of_the_upper_face": [{"element": "Al", "depth_ang": 0.0, "moved_outwards_ang": -0.1, "moved_sideways_ang": 0.0, "neighbours_ang": "1 Rh at 2.551, 3 Rh at 2.575, 3 Al at 2.848", "bader_charge_e": 1.43}, {"element": "Rh", "depth_ang": 0.85, "moved_outwards_ang": -0.09, "moved_sideways_ang": 0.0, "neighbours_ang": "1 Al at 2.477, 3 Al at 2.512, 3 Al at 2.575, 3 Rh at 2.966", "bader_charge_e": -2.69}, {"element": "Al", "depth_ang": 1.49, "moved_outwards_ang": 0.13, "moved_sideways_ang": 0.0, "neighbours_ang": "3 Rh at 2.512, 3 Rh at 2.654, 1 Rh at 2.732, 3 Al at 2.848, 3 Al at 3.050", "bader_charge_e": 1.93}], "outermost_atoms_of_the_lower_face": [{"element": "Rh", "depth_ang": 0.0, "moved_outwards_ang": -0.18, "moved_sideways_ang": 0.0, "neighbours_ang": "1 Al at 2.387, 3 Al at 2.514, 3 Rh at 2.905", "bader_charge_e": -1.42}, {"element": "Al", "depth_ang": 0.64, "moved_outwards_ang": 0.03, "moved_sideways_ang": 0.0, "neighbours_ang": "3 Rh at 2.514, 3 Rh at 2.609, 1 Rh at 2.658, 3 Al at 2.991", "bader_charge_e": 1.78}, {"element": "Rh", "depth_ang": 1.59, "moved_outwards_ang": -0.06, "moved_sideways_ang": 0.0, "neighbours_ang": "1 Al at 2.498, 3 Al at 2.557, 3 Al at 2.609, 3 Rh at 2.905, 3 Rh at 2.971", "bader_charge_e": -1.64}, {"element": "Al", "depth_ang": 2.39, "moved_outwards_ang": 0.01, "moved_sideways_ang": 0.0, "neighbours_ang": "1 Rh at 2.387, 3 Rh at 2.557, 4 Rh at 2.599, 3 Al at 2.968, 3 Al at 2.991", "bader_charge_e": 2.1}], "structure": {"cell_ang": [[4.209, 0.0, 0.0], [2.105, 3.645, 0.0], [0.0, 0.0, 27.1]], "atoms_ang": ["Rh 2.105 1.215 6.433", "Al 0.000 0.000 7.076", "Rh 4.209 2.430 8.025", "Al 2.105 1.215 8.820", "Rh 6.314 3.645 9.734", "Al 4.209 2.430 10.523", "Rh 8.419 4.861 11.426", "Al 6.314 3.645 12.265", "Rh 10.523 6.076 13.124", "Al 8.419 4.861 13.983", "Rh 12.628 7.291 14.842", "Al 10.523 6.076 15.694", "Rh 14.733 8.506 16.540", "Al 12.628 7.291 17.429", "Rh 16.837 9.721 18.206", "Al 14.733 8.506 19.272", "Rh 18.942 10.936 19.907", "Al 16.837 9.721 20.757"]}}, "slab_in_the_wider_cell_r2SCAN": {"cell": "4.21 × 7.29 Å", "sort": "a stepped cut, which shares the atoms otherwise between the sides", "work_function_eV": 4.69, "outermost_atoms_of_either_face": [{"element": "Rh", "depth_ang": 0.0, "neighbours_ang": "1 Al at 2.372, 1 Al at 2.491, 2 Al at 2.508, 2 Rh at 2.891, 1 Rh at 2.922", "bader_charge_e": -1.54}, {"element": "Al", "depth_ang": 0.6, "neighbours_ang": "2 Rh at 2.508, 3 Rh at 2.629, 1 Rh at 2.667, 1 Al at 2.918, 2 Al at 3.002", "bader_charge_e": 1.62}, {"element": "Al", "depth_ang": 0.66, "neighbours_ang": "1 Rh at 2.491, 3 Rh at 2.566, 1 Rh at 2.591, 2 Al at 2.890, 1 Al at 2.964", "bader_charge_e": 1.61}, {"element": "Rh", "depth_ang": 1.54, "neighbours_ang": "3 Al at 2.503, 1 Al at 2.565, 1 Al at 2.595, 2 Al at 2.626, 1 Rh at 2.922, 1 Rh at 2.939, 2 Rh at 2.988", "bader_charge_e": -2.25}, {"element": "Rh", "depth_ang": 1.55, "neighbours_ang": "2 Al at 2.490, 2 Al at 2.567, 2 Al at 2.582, 1 Al at 2.634, 2 Rh at 2.891, 2 Rh at 2.956, 1 Rh at 3.014", "bader_charge_e": -1.93}], "structure": {"cell_ang": [[4.209, 0.0, 0.0], [0.0, 7.291, 0.0], [0.0, 0.0, 28.0]], "atoms_ang": ["Rh -2.104 1.234 6.480", "Rh -2.104 6.045 8.024", "Al 0.000 0.010 7.082", "Al 2.105 3.636 7.143", "Rh -4.209 2.466 8.033", "Rh -4.209 7.279 9.748", "Al -2.104 1.214 8.852", "Al 0.000 4.868 8.693", "Rh -6.314 3.656 9.734", "Rh -6.314 8.510 11.431", "Al -4.209 2.434 10.521", "Al -2.104 6.070 10.526", "Rh -8.418 4.855 11.421", "Rh -8.418 9.721 13.123", "Al -6.314 3.645 12.264", "Al -4.209 7.291 12.264", "Rh -10.523 6.076 13.123", "Rh -10.523 10.936 14.842", "Al -8.418 4.860 13.982", "Al -6.314 8.506 13.982", "Rh -12.628 7.291 14.842", "Rh -12.628 12.157 16.544", "Al -10.523 6.076 15.701", "Al -8.418 9.721 15.701", "Rh -14.732 8.502 16.534", "Rh -14.732 13.356 18.230", "Al -12.628 7.287 17.443", "Al -10.523 10.942 17.439", "Rh -16.837 9.733 18.217", "Rh -16.837 14.545 19.932", "Al -14.732 8.507 19.113", "Al -12.628 12.144 19.272", "Rh -18.942 10.967 19.941", "Rh -18.942 15.777 21.485", "Al -16.837 9.711 20.883", "Al -14.732 13.376 20.822"]}}, "run_times": ["r²SCAN relaxation of the crystal, in VASP (2 atoms): 193 s on 16 vCPUs (AMD EPYC).", "a search of cuts and their faces on the learned potential PET-MAD (18 atoms): 116 s on 16 vCPUs (Intel Xeon).", "r²SCAN relaxation of a slab, in VASP (18 atoms): 898 s on 16 vCPUs (AMD EPYC).", "r²SCAN trial of moments, in VASP (18 atoms): 906 s on 16 vCPUs (AMD EPYC).", "r²SCAN relaxation of a slab, from a shake, in VASP (18 atoms): 2,262 s on 16 vCPUs (AMD EPYC).", "r²SCAN single point of the closed cell, in VASP (18 atoms): 346 s on 16 vCPUs (AMD EPYC).", "r²SCAN single point of a slab, in VASP, 2 runs (18 atoms): 393 to 1,211 s each on 16 vCPUs (AMD EPYC, Intel Xeon).", "r²SCAN single point of a partly opened cut, in VASP, 10 runs (18 atoms): 225 to 428 s each on 16 vCPUs (AMD EPYC, Intel Xeon).", "PBEsol relaxation of the crystal, in VASP (2 atoms): 26 s on 16 vCPUs (Intel Xeon).", "PBEsol single point of the closed cell, in VASP (18 atoms): 135 s on 16 vCPUs (AMD EPYC).", "PBEsol single point of a slab, in VASP, 2 runs (18 atoms): 315 to 461 s each on 16 vCPUs (Intel Xeon).", "PBEsol single point of a partly opened cut, in VASP (18 atoms): 179 s on 16 vCPUs (AMD EPYC).", "RPBE relaxation of the crystal, in VASP (2 atoms): 26 s on 16 vCPUs (AMD EPYC).", "RPBE single point of the closed cell, in VASP (18 atoms): 144 s on 16 vCPUs (Intel Xeon).", "RPBE single point of a slab, in VASP, 2 runs (18 atoms): 183 to 525 s each on 16 vCPUs (AMD EPYC, Intel Xeon).", "RPBE single point of a partly opened cut, in VASP (18 atoms): 161 s on 16 vCPUs (AMD EPYC).", "r²SCAN+rVV10 single point of the closed cell, in VASP (18 atoms): 292 s on 16 vCPUs (AMD EPYC).", "r²SCAN+rVV10 single point of a slab, in VASP, 2 runs (18 atoms): 424 to 478 s each on 16 vCPUs (AMD EPYC).", "r²SCAN+rVV10 single point of a partly opened cut, in VASP (18 atoms): 423 s on 16 vCPUs (Intel Xeon).", "a search of faces in a wider cell on the learned potential PET-MAD, 2 runs (36 atoms): 480 to 820 s each on 16 vCPUs (AMD EPYC).", "r²SCAN relaxation of a slab, in VASP, 2 runs (36 atoms): 1,031 to 2,582 s each on 32 vCPUs (AMD EPYC, Intel Xeon).", "r²SCAN trial of moments, in VASP (36 atoms): 1,394 s on 32 vCPUs (AMD EPYC).", "r²SCAN single point of a slab, in VASP, 2 runs (36 atoms): 1,850 to 2,140 s each on 32 vCPUs (AMD EPYC).", "PBEsol single point of a slab, in VASP, 2 runs (36 atoms): 964 to 1,110 s each on 32 vCPUs (AMD EPYC).", "RPBE single point of a slab, in VASP, 2 runs (36 atoms): 898 to 1,164 s each on 32 vCPUs (AMD EPYC, Intel Xeon).", "r²SCAN+rVV10 single point of a slab, in VASP, 2 runs (36 atoms): 2,133 to 2,302 s each on 32 vCPUs (AMD EPYC, Intel Xeon).", "r²SCAN phonons and stiffness of the unstrained crystal, in VASP (32 atoms): 1,922 s on 32 vCPUs (AMD EPYC)."]}